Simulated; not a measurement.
{"formula": "WS2", "space_group": "P6_3/mmc", "property": "point defect", "of": {"defect": "Hf on W's site"}, "method": {"name": "r²SCAN+rVV10 supercell at one k-point, searched from several starting structures in PBEsol, corrected for its size, and set against HSE06's band edges, with the energies of the states that are stable or nearly so from a larger supercell of 114 atoms", "program": "VASP 6.6.1, with our DFT code for the band edges and the permittivity, and pydefect 0.10.1 for the correction", "known_error": "Twenty-nine levels of Ti to Cu, nearly all in tetrahedral semiconductors, were 0.2 eV from measured ones on average, but both in gaps of over 3.5 eV were 0.8 too high; formation energies were 0.5 eV off for Schottky and Frenkel pairs, nearly all in halides, and a like calculation of neutral oxygen vacancies was 0.8 eV off; those tests had no larger supercell and no 4d or 5d guest."}, "notes": ["Charges from +2 to −2 were calculated, in a supercell of 54 atoms whose images lie 9.5 Å apart. There, at one mean-value k-point, away from Γ, VASP relaxed 20 defect structures with PBEsol, and then, with r²SCAN+rVV10, the best at each charge that the defect held. A relaxation stops, often at its first step in the second functional, once it is predicted to gain under 4 meV more in the first or 8 meV in the second, and that gain is counted. One that runs out of steps may have up to 50 meV left. The size correction (after Kumagai and Oba) uses a static permittivity of 5.4 to 13.3 by axis.", "Where Hf has a partly filled d or f shell, its levels are less sure, since r²SCAN misplaces such a shell.", "Spin–orbit coupling is left out, though it is strong in the 5d shell of Hf, so any level or spin that involves that shell is less sure.", "The remaining notes are on the crystal's structure and ground state.", "The gap in r²SCAN+rVV10 is typically 20 to 30% too narrow, by our tests."], "caution": "Some of these results are doubtful; see the notes after them.", "values": {"host_band_gap_eV": 1.58, "stable_charges": [0, -1, -2], "transition_levels": [{"charges": "0/-1", "above_valence_band_eV": 0.34, "below_conduction_band_eV": 1.24}, {"charges": "-1/-2", "above_valence_band_eV": 0.82, "below_conduction_band_eV": 0.76}], "formation_energy_with_fermi_level_at_valence_band_top_eV": {"+1": 2.44, "0": 1.61, "-1": 1.95, "-2": 2.77}, "formation_energy_with_fermi_level_in_mid_gap_eV": 1.16, "growth_for_these_energies": {"favours_the_defect": "most", "chemical_potentials_from_elements_at_0_K_eV": {"Hf": -2.67, "W": 0.0}, "in_equilibrium_with": ["solid HfS₂ from the Materials Project"]}, "unpaired_electrons": {"0": 0, "-1": 1, "-2": 0}, "capture_of_a_carrier": {"charge_before": -2, "captures": "hole", "zero_phonon_line_eV": 0.82, "relaxation_energy_eV": 0.01, "mean_phonon_energy_meV": null, "huang_rhys_factor": null, "classical_barrier_to_nonradiative_capture_eV": null, "emission_peak_if_radiative_eV": 0.81, "emission_width_at_300_K_eV": 0.06}}, "structure": {"cell": {"a": 3.17, "c": 12.492}, "sites": [["W", "2c", "1/3", "2/3", 0.25], ["S", "4f", "1/3", "2/3", 0.6249]], "relaxed_in": "r²SCAN+rVV10", "starting_structure": "a measured one from the Crystallography Open Database"}, "ground_state": {"method": "r²SCAN+rVV10", "program": "our DFT code", "energy_above_hull_meV_per_atom": 0, "magnetic_order": "none"}, "notes_on_the_results": {"notes": ["Aligned by the mean electrostatic potential, HSE06's valence-band top lies 0.23 eV below r²SCAN+rVV10's, and its conduction-band bottom 0.20 eV above r²SCAN+rVV10's, whose gap is 1.15 eV with the supercell's settings. These values leave out spin–orbit coupling, which narrows the ground state's gap by 0.05 eV. Unless it is said below, a deep level stays put while those edges move, so its depth changes by that edge's shift.", "With r²SCAN+rVV10, VASP also relaxed the states that are stable or nearly so in a larger supercell, of 114 atoms whose images lie 13.8 Å apart, and corrected them likewise. That changed their energies by −0.14 eV at 0, −0.14 eV at −1 and −0.17 eV at −2. The results include those changes, while the structures, the relaxation that follows a capture and any other state's energy are the first cell's. Counting from the valence-band top, the first cell alone gave (0/−1) at 0.33 eV; (−1/−2) at 0.85 eV. A still larger cell might move the formation energy by up to as much again, either way.", "At a charge of 0, it has 6 S at 2.48 Å, where W had 6 S at 2.41 Å. At a charge of −1, with one unpaired electron and 75% of the atoms' spin on six W and one Hf, it has 6 S at 2.48 Å, where W had 6 S at 2.41 Å. At a charge of −2, it has 6 S at 2.48 Å, where W had 6 S at 2.41 Å.", "At a charge of −2 the defect can capture a hole from the valence-band top, which frees 0.82 eV. The atoms then move, by 0.7 amu^½ Å in mass-weighted distance, and give 0.01 eV to phonons, so the emission peaks at 0.81 eV. They relax too little within the cell for the phonons' energy to be told from noise, but by a classical estimate the band is 0.06 eV wide at half its height at 300 K. As it came, that energy is 43 meV, for a Huang–Rhys factor of 0.3, which is only for information. The two states' parabolas cross 14.8 eV up, which is the classical barrier to capture without light. Any error in HSE06's gap passes into these energies. This isn't the light of a transition within Hf's own d or f shells, which wasn't calculated. With so little relaxation the barrier can't be told from noise either. In our tests in GaN, this method's emission peaks were 0.15 to 0.9 eV too low.", "With the Fermi level at the valence-band top, the formation energy is 3.06 eV at a charge of +2. By these runs that charge is never stable, and in a larger cell the defect may not keep it.", "With the Fermi level less than 0.19 eV below the conduction-band bottom its energy is below zero, so it would form until it had pushed the Fermi level back.", "At a charge of +1, where it isn't stable, the last carriers may be the band's own, which only so small a cell holds near the defect. Each charge's spin was chosen at a k-point that splits degenerate levels, and in PBEsol unless another came close there, so a higher one may be the true one. An electron that might trap itself beside it wasn't sought. Only the nearest neighbours are listed, so longer bonds may be left out.", "The functionals r²SCAN+rVV10, HSE06 and DD-RSH-CAM agree that this defect can turn negative (an acceptor level), and that it is stable at a charge of 0, −1 and −2. A level counts here however deep it is, and needn't dope the crystal. Of the levels that can be compared, (0/−1) differs most: r²SCAN+rVV10, HSE06 and DD-RSH-CAM put it 22%, 18% and 20% of the way up their gaps, and differ by 4% of the gap. These results aren't independent: each hybrid starts from r²SCAN+rVV10's structures and spins and tries no other charge, and r²SCAN+rVV10 takes HSE06's band edges.", "Across a series of dopants on W's site in this crystal, r²SCAN+rVV10, HSE06 and DD-RSH-CAM agree on the trend of the levels that all three give as values. Among 7 dopants, 22 pairs of those levels have the same charges and lie at least 5% of the gap apart in some functional, and all three put 22 of these pairs in the same order. That leaves out any level that one of them doesn't settle, on which they may agree less. On whether a dopant can turn positive, negative, both or neither anywhere in the gap, they agree for 7 of the 7 whose stable charges all three give."]}, "run_times": {"this_property": ["Our DFT code, r²SCAN single point, 2 runs (6 atoms): 5 s (98 k-points) and 5 s (432 k-points) on 4 vCPUs (AMD EPYC).", "Our DFT code, r²SCAN single point with band energies, 4 runs (6 atoms): from 4 s (98 k-points, bands at 7 k-points) to 5 s (98 k-points, bands at 21 k-points) on 4 vCPUs (AMD EPYC), summing to 18 s.", "Our DFT code, HSE06 single point with band energies (6 atoms, 243 k-points, bands at 4 k-points): 33 s on 16 vCPUs (AMD EPYC).", "Our DFT code, r²SCAN DFPT Γ-point phonons, permittivity and Born charges with their ground state (6 atoms, 243 k-points, further k-points of its own for the field's response): 18 s on 16 vCPUs (AMD EPYC).", "pydefect, finite-size charge corrections, 25 runs: 2 to 3 s each on 4 vCPUs (AMD EPYC), summing to 60 s.", "Its runs, timed or not, include those on the perfect crystal, and any on an element, but not those behind its hull of competing phases."]}}